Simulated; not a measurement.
{"property": "adsorption energy", "adsorbate": "PCl3", "adsorbate_name": "phosphorus trichloride", "adsorbate_formula": "Cl3P", "surface": "bare Ru(0001)", "series": ["Adsorption of the compounds MCl3 on bare Ru(0001), changing the central atom M", "Adsorption of PCl3 on the close-packed faces of bare metals, changing the metal", "Adsorption of PCl3 on the metals, nitrides and oxides that meet in selective deposition, changing the surface", "Adsorption of PCl3 on Ru(0001), changing how the surface is ended"], "definition": "The energy of the slab with one adsorbate, less those of the relaxed clean slab and the free adsorbate, so that a negative one means binding. It has no zero-point, thermal or spin–orbit term.", "method": "Plane-wave PAW DFT, with a dipole correction and Gaussian smearing of 0.2 eV, extrapolated to none. r²SCAN+rVV10 relaxed the slabs at a cutoff of 570 eV with a shifted 2×2 mesh, and their energies are single points with a shifted 3×3 mesh. rev-vdW-DF2 and vdW-DF2 each relaxed the lowest structure and its references again, with no search of its own (so a looser form may be lower in it) and with the slab scaled to its own lattice, at 510 eV (570 for vdW-DF2). The free adsorbate is in a box, at Γ with 0.01 eV of smearing. The DFT code's cutoffs are the middle of a smooth edge, and its single points have its search for lower electronic states. The slab's runs have no spin.", "slab": "The slab was cut from the bulk crystal, with 4 atomic layers. The lowest 2 are held at the bulk's places. Its cell has 64 Ru, and one adsorbate on one side, which is 0.99 per nm².", "search": "The learned potential PET-MAD with D3 and another learned potential proposed poses from 208 starts and 48 further moves. DFT took a few steps in 12 trials, and went on to relax 5. The search was for the whole molecule, and didn't look for its reactions, whose products may lie much lower. Starts were put in contact, so a barrier may lie between the gas and a structure here.", "known_errors": "Against 16 measured energies of NH₃ and small organic molecules on Cu, Ag, Au and Pt, r²SCAN+rVV10 failed our check. It missed them by 0.22 eV on average (31% of their mean), always binding too strongly, and changes between like cases by 0.22 eV (42%). The other methods' errors in the energies were 11% in rev-vdW-DF2, 34% in vdW-DF2 and 55% in RPBE (4 cases). None of those adsorbates had Cl or P. Against the RPA on its own structures, on Cu, Ru, Mo and TiN, r²SCAN+rVV10 bound molecules more strongly by 0.42 eV on average (44%, in 38 cases), and atoms and radicals by 0.45 eV (12%, in 17). rev-vdW-DF2 did so by 21% and 13%. In 70 random cases, two searches that were at least as thorough as this one differed by over 0.05 eV in five (by up to 1.2 eV, or about 50%), and in a sixth only one of them found a minimum with the molecule whole. So a lower structure is missed in a few per cent or more. In 25 cases, 1.3 to 2 times the area moved the energy by 0.02 eV on average (1%), and 0.19 at most. On ten metallic faces two more held layers moved CO's and O's energies by 0.06 eV on average (2%), and by 0.13 at most.", "adsorption_energy_eV": {"r²SCAN+rVV10": -2.59, "rev-vdW-DF2": -2.26, "vdW-DF2": null}, "why_null": {"vdW-DF2": "It didn't keep this form in that functional. It is split into P (bonded to the surface's Ru) and 3 × Cl (bonded to the surface's Ru). Within the adsorbate 3 P–Cl bonds opened."}, "agreement": "The 2 functionals agree on the sign. They span 0.33 eV, or 13% of r²SCAN+rVV10's value.", "lower_product_from_another_start": {"about": "So in r²SCAN+rVV10 the whole adsorbate is at best metastable. The barrier to this wasn't calculated and may be high, and other products may lie lower.", "binding": "It is split into P (bonded to the surface's Ru) and 3 × Cl (bonded to the surface's Ru). Within the adsorbate 3 P–Cl bonds opened.", "energy_from_the_same_zero_eV": {"r²SCAN+rVV10": -7.59, "rev-vdW-DF2": -6.89, "vdW-DF2": -5.49}}, "log10_of_the_desorption_rate_per_s": {"about": "Only an estimate, which takes the binding energy for the barrier. Its prefactor of 1e16 per second is assumed, and could be off by two or three powers of ten. Each 0.1 eV of error in the energy is about another, and r²SCAN+rVV10 mostly binds too strongly, so the true rate is probably higher, and may lie outside the range. A reaction may come first.", "150 °C": {"r²SCAN+rVV10": -15, "range_over_the_functionals": [-15, -11]}, "300 °C": {"r²SCAN+rVV10": -7, "range_over_the_functionals": [-7, -4]}}, "in_r²SCAN+rVV10": {"geometry": {"about": "A bond here is a distance within 0.4 Å of the sum of two covalent radii, or 0.3 Å with H.", "binding": "Its P is bonded to 1 Ru of the surface; 2 of its Cl are each bonded to 1 Ru of the surface.", "bonds_to_the_surface": {"adsorbate P (which had bonds to 3 Cl) to surface Ru": {"ang": [2.13], "bond_index_ICOBI": [0.87]}, "adsorbate Cl (which had bonds to 1 P) to surface Ru": {"ang": [2.51, 2.51], "bond_index_ICOBI": [0.25, 0.25]}}, "height_of_its_lowest_P_over_the_outermost_Ru_ang": 2.13, "its_most_changed_bonds_free_and_adsorbed_ang": {"P–Cl": [[2.056, 2.21], [2.055, 2.204], [2.055, 2.05]]}, "angles_free_and_adsorbed_deg": {"at its bonded P": [[100.6, 100.6, 100.7], [90.7, 98.8, 99.1]]}, "largest_move_in_the_slab_but_for_H_ang": {"Ru": 0.11}, "shortest_distance_to_its_periodic_images_ang": 7.65}, "parts_of_the_energy_eV": {"straining_the_slab": 0.19, "straining_the_adsorbate": 0.37, "joining_the_two_in_those_shapes": -3.15}, "rVV10's_term_within_the_whole_eV": -0.57, "bader_charges_e": {"net_on_the_adsorbate's_atoms": -0.28, "at_its_closest_bonds_before_and_after": {"adsorbate P (which had bonds to 3 Cl)": [1.64, 1.15], "adsorbate Cl (which had bonds to 1 P)": [-0.55, -0.45], "surface Ru": [-0.06, -0.14]}}, "dipole_of_the_free_adsorbate_debye": 0.48, "work_function_clean_and_covered_eV": [5.15, 4.8], "d_band_centre_of_the_clean_site_from_the_fermi_level_eV": {"Ru": -1.59}, "vibrations": {"about": "Harmonic and unscaled. The slab is fixed but for atoms bonded to the adsorbate (unless 6.5 or more times as heavy as their partner), so some modes are partly the slab's. The zero-point change is with all of it fixed. The adsorbed list has only modes with over 12% of their kinetic energy on the adsorbate. Modes against the surface are rough, and those under 100 cm⁻¹ aren't listed.", "free_per_cm": [505, 486, 486, 255, 183, 183], "adsorbed_per_cm": [529, 340, 277, 261, 205, 200, 197, 179, 177, 151, 149, 128, 126], "change_of_zero_point_energy_on_adsorption_eV": 0.01}, "structure": {"about": "In Å, from the slab's nearest atom, with z along the outward normal.", "cell_ang": [[10.788, 0.0, 0.0], [-5.394, 9.343, 0.0], [0.0, 0.0, 27.0]], "adsorbate": ["P 0.58 0.33 2.02", "Cl -0.24 -0.15 3.84", "Cl 1.09 2.44 2.42", "Cl 2.67 -0.28 2.41"], "nearest_atoms_of_the_slab": ["Ru 0.00 0.00 0.00", "Ru 2.77 -0.01 -0.08", "Ru 1.37 2.41 -0.07", "Ru -1.36 2.36 -0.12", "Ru 1.37 -2.36 -0.12", "Ru 4.08 -2.34 -0.12", "Ru 0.02 4.71 -0.12", "Ru 5.44 0.02 -0.12", "Ru 2.73 4.71 -0.12", "Ru -2.68 0.02 -0.11"]}}, "as_the_other_functionals_relaxed_it": {"rev-vdW-DF2": {"lattice_longer_by_percent": 0.5, "bond_from_its_P_to_Ru_ang": 2.15}}, "orbital_levels_from_the_vacuum_eV": {"about": "An empty level within 1.2 eV of the vacuum is left out.", "r²SCAN+rVV10": {"free_adsorbate": {"highest_filled": -7.31, "lowest_empty": -2.1}}}, "runs_below": "They are those on the slab with its adsorbate, and any that ran out of memory. The references' had like inputs, and are left out with their warnings. The first steps were stopped after six on purpose, which the DFT code can call a failure.", "run_times": ["relaxations with a learned potential, and not DFT (68 atoms): 17 s on one shared H100.", "search for poses with the learned potential PET-MAD-S 1.6.0 and D3 (68 atoms): 563 s on 16 vCPUs (Intel Xeon).", "r²SCAN+rVV10 first steps from several poses in the DFT code, 4 runs (68 atoms): 180 to 706 s each on 8 vCPUs (AMD EPYC).", "r²SCAN+rVV10 relaxation, 2 runs (68 atoms): 140 to 803 s each on 8 vCPUs (AMD EPYC).", "r²SCAN+rVV10 forces at displaced structures, for vibrations, in the DFT code (68 atoms): 3,553 s on 8 vCPUs (Intel Xeon).", "r²SCAN+rVV10 single point, 2 runs (68 atoms): 261 to 522 s each on 8 vCPUs (AMD EPYC).", "rev-vdW-DF2 relaxation, 2 runs (68 atoms): 101 to 217 s each on 8 vCPUs (AMD EPYC, Intel Xeon).", "rev-vdW-DF2 single point, 2 runs (68 atoms): 137 to 163 s each on 8 vCPUs (AMD EPYC).", "vdW-DF2 relaxation, 2 runs (68 atoms): 115 to 896 s each on 8 vCPUs (AMD EPYC).", "vdW-DF2 single point, 2 runs (68 atoms): 75 to 147 s each on 8 vCPUs (AMD EPYC, Intel Xeon)."]}